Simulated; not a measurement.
{"title": "F₂ breaking the last Ge–Ge back bond of (*Ge)GeF₃, on Ge(100)-(2×1), with one F on each dimer atom (after 2 F₂)", "sort": "cleavage of the last back bond", "process": "chemical etching, by neutral molecules or atoms in a vacuum, with no ions, light or solvent", "equation": "(*Ge)GeF₃ + F₂(g) → *GeF + GeF₄(g)", "notation": "A star marks an atom that is bound to the rest of the solid, a dot a dangling bond, and (g) one molecule or atom in the gas.", "surface": "Ge(100)-(2×1), with one F on each dimer atom. It was made from the H-ended face, with F in place of each H. The surface had already been through (*Ge)₂(*GeF)GeF + F₂(g) → (*Ge)₂GeF₂ + *GeF₂. Then came (*Ge)₂GeF₂ + F₂(g) → (*Ge)GeF₃ + *GeF. Each earlier step gave the lowest such product that a search found, whatever its barrier. F84 also leans on Ge49, at 2.2 Å, which the site's formula leaves out.", "molecules": ["F₂, fluorine"], "series": [{"series": "A molecule breaks one of a surface atom's bonds (the proton's relay: none; the surface: Ge(100)-(2×1), with one F on each dimer atom; the site: 1; the bond: to *Ge (a back bond); the atom's end groups: F₃; the atom's bonds to the solid: 1; the earlier steps: 2 × F₂)", "what_changes": "the etchant", "here": "F₂"}, {"series": "A molecule breaks one of a surface atom's bonds (the etchant: F₂; the proton's relay: none; the atom's end groups: F₃; the atom's bonds to the solid: 1; the earlier steps: 2 × F₂; the kind of bond: one to the solid)", "what_changes": "the surface and its site", "here": "Ge(100)-(2×1), with one F on each dimer atom; site 1; (*Ge)GeF₃; bond to *Ge (a back bond)"}, {"series": "A molecule breaks one of a surface atom's bonds (the etchant: F₂; the proton's relay: none; the surface: Ge(100)-(2×1), with one F on each dimer atom; the site: 1; the atom's end groups at first: F; the kind of bond: one to the solid; the earlier steps' gas: F₂)", "what_changes": "the number of earlier steps on that atom, and where an atom has unlike bonds the one that breaks", "here": "2, (*Ge)GeF₃, bond to *Ge (a back bond)"}, {"series": "A molecule breaks one of a surface atom's bonds (the etchant: X₂; the proton's relay: none; the surface: Ge(100)-(2×1), with one X on each dimer atom; the site: 1; the bond: to *Ge (a back bond); the atom's end groups: X₃; the atom's bonds to the solid: 1; the earlier steps: 2 × X₂)", "what_changes": "the halogen X", "here": "F"}], "method": {"slab": "The slab was cut from the bulk crystal, with 7 atomic layers and an H-capped back. The lowest 2 layers and their H are held. For this record DFT relaxed all but the 32 held atoms of the slab's 84 (Ge₅₆H₁₆F₁₂), in a periodic cell of 11.31 by 11.31 Å at 90° (1.28 nm²) that is 25 Å high. The cell's sides and the held atoms' places were set beforehand, with our DFT code, another plane-wave PAW code.", "dft": "Plane-wave PAW DFT in VASP 6.6.1, with a cutoff of 500 eV, a 2×2 mesh of k-points shifted from Γ by 0.5 and 0.5 of a step, Gaussian smearing of 0.01 eV and a dipole correction. Each gas is one molecule in a box, at the same cutoff. The PAW datasets are VASP's F_GW_new, Ge_GW, Ge_d and H_GW, whose projectors are applied in real space on slabs. Of an element's two, the one with the d shell as valence is for its atoms in the bonds that the search named, those that leave, those bound to N, O or F before the step, and a gas's. Structures were converged on r²SCAN+rVV10's own forces, to 0.045 eV/Å unless a doubt says otherwise, by our optimiser, in which a learned potential only chooses the next point. Each energy is then a single point from a fresh start, with its total moment held at a whole number. Where a closed shell on a slab had orbitals that polarise easily, or a narrow gap, a start with opposed moments was tried too, and a triplet if that won, if the gap was narrow or, in r²SCAN+rVV10, if one atom had filled and empty levels close together. A molecule with a small gap was tried at other total moments. Other methods began from r²SCAN+rVV10's moments, and on a slab kept an open shell's total. The lowest state is given, and that search can miss a lower one. The values in HSE06-D3(BJ), rev-vdW-DF2 and RPBE are such single points on r²SCAN+rVV10's structures, and not those methods' own minima or saddles. RPBE has no dispersion term, so can put a state that dispersion binds, as it does a large adsorbed molecule, far too high. Short launches in RPBE start each run, seed its spins, and print the charges of r²SCAN+rVV10's orbitals, which they then hold still. Their energies and forces, of which VASP can warn, aren't used. HSE06's exact exchange is on VASP's coarser grid (PRECFOCK = Fast), which by an estimate puts about 1% of such cases off by 0.02 to 0.05 eV, or over 10% of a small value.", "search": "Paths were searched with the potential PET-MAD (PET-MAD-S 1.6, learned from r²SCAN without spin), with D3(BJ) added. From 1 choice of reacting atoms it relaxed 80 poses with the bonds half made, tried to climb from 10 of them to saddles, and drove the bonds from 26 other starts, and found 0 paths. A path, or another reaction altogether, may exist. Beside those counts, a second search from 29 new starts, with another learned potential, offered DFT no further path. Paths that begin after some other reaction were refused. That was so for 12 of the first search's tries, so another reaction may come first. The lowest product was also sought by a second search, from new starts. A further try sought open lines along which to lead the etchant to the bond, but none looked promising in PET-MAD, so DFT followed none.", "zero_point_terms": "They are harmonic, from the vibrations of 11 atoms at and around the reacting bonds, with all the others held. DFT's are from central differences of 0.03 Å, which soften the turning of an X–H, so that a free H₂'s or HF's reads up to about 200i cm⁻¹. "}, "known_errors": ["Where 17 saddles from the same search were set against experiments, mostly for small molecules on silicon and metals, r²SCAN+rVV10's energy from the gas was off by 0.38 eV on average (70% of their mean size), and too low in 16. Against seven measured activation energies of eliminations from silanes, halodisilanes and germanes in the gas, r²SCAN+rVV10 with zero-point terms was off by 0.18 eV on average (8%), and missed our mark on the changes between like reactions (0.28 eV off, or about 100% of their mean size). On those molecules ωB97M-V (7%) and CCSD(T) (5%) met our marks. The highest step of one atom's removal didn't predict the measured activation energies of eight whole etches of Si and SiO₂, and missed our mark. Three of those, all by halogens or their atoms, had a stage for which no path to a stable product was found, and the other five were off by 0.8 eV on average (about 80%). These checks, and any counts of repeated searches, are from calculations in our DFT code, another code. The quickest 26 of 28 steps that were searched afresh in both codes had the same sort of outcome, though in one a search found only a part of the path. Their r²SCAN+rVV10 barriers and other energies differed by a mean 0.018 eV (under 2%), and by at most 0.05 eV but for two reaction energies (0.13 and 0.28 eV), whose searches probably found different products. The other 2 weren't compared.", "In a random 44 steps with a whole barrier, a harder search from another seed moved that by a mean 0.04 eV (3%), and lowered no highest saddle by over 0.05 eV, but in two it found only a barrier 0.3 or 0.5 eV (5 or 48%) higher. Of eight with a partial or stray path, it lowered one by 1.05 eV (75% of those barriers' mean). Of 11 with no barrier, it gave a saddle in one. ", "Energies are electronic ones, extrapolated to no smearing, with no zero-point, thermal or entropy terms and no spin–orbit coupling. They hold for this slab and coverage, and the slab's size wasn't varied for this case.", "A surface that earlier steps prepared may not be in its lowest form. ", "The earlier steps leave the group in a pit, where its neighbours' new atoms can press on it, and its leaving relieves that strain. "], "doubts": ["In this step both of the molecule's halves form new bonds. A step in which one atom is taken and the rest escapes as a radical wasn't searched, and may be easier."], "reacting_bonds": {"mechanism_searched": "The reacting Ge atom gains F, and the Ge atom from which it parts gains F.", "where_the_product's_search_began": "directly", "bonds_to_form": ["Ge49–F85", "Ge41–F86"], "bonds_to_break": ["F85–F86", "Ge49–Ge41"]}, "outcome": "No path for this step was found, so the barrier is unknown. The search ended thus: “The search with the potential found no path.” The product is the lowest that a separate search with the potential found, relaxed by DFT.", "values": [{"quantity": "barrier", "definition": "No path was found.", "eV": null}, {"quantity": "reaction energy", "definition": "The energy of the products apart less that of the reactants apart. It's negative where the step releases energy.", "eV": {"r²SCAN+rVV10": -5.21, "HSE06-D3(BJ)": -5.25, "rev-vdW-DF2": -5.11, "RPBE": -5.84}, "agreement": "The slab's 3 methods with dispersion agree on the sign, and span 0.14 eV, or 3% of r²SCAN+rVV10's value. RPBE, without dispersion, has the same sign as r²SCAN+rVV10.", "zero_point_term_to_add_eV": {"r²SCAN+rVV10": 0.04}}], "states": {"about": "All of these are r²SCAN+rVV10's, unless a key names another method. An atom's number is its place in the cell, and a bonded neighbour is any atom within about 1.3 times the sum of the covalent radii, which at a saddle can be a mere contact. A slab's gap and edges are those of the whole thin slab at its k-points, surface states and underside included, so they aren't the material's own. Those points omit Γ, so they can overstate even the slab's gap, and serve only to compare states. Where a molecule has no bound empty level, its LUMO is a state of its box. The dipole is the whole cell's, and is positive where its positive end is on top. Bader's charges are left out where their basins were doubtful, and on a slab with covalent bonds between like atoms, where their signs can mislead. Hirshfeld's are on another scale, and are usually several times smaller. ", "in_order": [{"state": "the surface before the step", "is": "a minimum", "lengths_Å": {"Ge49–Ge41": 2.43}, "bonded_neighbours_Å": {"Ge41": "Ge49 2.43, Ge56 2.44, Ge36 2.45, Ge33 2.46", "Ge49": "F73 1.70, F81 1.77, F83 1.78, F84 2.22, Ge41 2.43"}, "hirshfeld_charges_e": {"Ge41": 0.01, "Ge49": 0.5}, "gap_eV": {"r²SCAN+rVV10": 1.44, "HSE06-D3(BJ)": 1.83}, "band_edges_from_the_vacuum_eV": {"r²SCAN+rVV10": {"highest_filled": -7.5, "lowest_empty": -6.06}, "HSE06-D3(BJ)": {"highest_filled": -7.8, "lowest_empty": -5.98}}, "dipole_e_Å": -1.89}, {"state": "the arriving gas", "is": "a molecule of F₂", "lengths_Å": {"F85–F86": 1.4}, "bonded_neighbours_Å": {"F85": "F86 1.40", "F86": "F85 1.40"}, "hirshfeld_charges_e": {"F85": 0.0, "F86": 0.0}, "homo_lumo_gap_eV": {"r²SCAN+rVV10": 4.66, "HSE06-D3(BJ)": 7.13}}, {"state": "the surface after the step", "is": "a minimum", "lengths_Å": {"Ge41–F86": 1.76}, "bonded_neighbours_Å": {"Ge41": "F86 1.76, Ge33 2.43, Ge56 2.46, Ge36 2.51", "F86": "Ge41 1.76"}, "hirshfeld_charges_e": {"Ge41": 0.2, "F86": -0.22}, "gap_eV": {"r²SCAN+rVV10": 1.43, "HSE06-D3(BJ)": 1.82}, "band_edges_from_the_vacuum_eV": {"r²SCAN+rVV10": {"highest_filled": -7.35, "lowest_empty": -5.92}, "HSE06-D3(BJ)": {"highest_filled": -7.64, "lowest_empty": -5.82}}, "dipole_e_Å": -1.78}, {"state": "the leaving gas", "is": "a molecule of GeF₄", "lengths_Å": {"Ge49–F85": 1.69}, "bonded_neighbours_Å": {"Ge49": "F73 1.69, F85 1.69, F81 1.69, F83 1.69", "F85": "Ge49 1.69"}, "hirshfeld_charges_e": {"Ge49": 0.79, "F85": -0.2}, "homo_lumo_gap_eV": {"r²SCAN+rVV10": 8.15, "HSE06-D3(BJ)": 9.75}}]}, "structures": {"about": "Positions in Å of the reacting groups and the atoms that hold them, with the vacuum along +z. The minima and saddles are r²SCAN+rVV10's. The slab is periodic in its plane, so two bonded atoms may be printed a cell apart.", "the surface before the step": "Ge33 2.83 5.67 12.70; Ge36 5.70 2.83 12.56; Ge41 4.18 4.09 14.01; Ge49 5.57 4.69 15.91; Ge56 3.24 2.21 15.24; F73 5.22 5.62 17.29; F81 5.74 3.07 16.58; F83 7.31 4.86 15.59; F84 5.72 6.67 14.91", "the surface after the step": "Ge33 2.71 5.64 12.61; Ge36 5.69 2.99 12.62; Ge41 4.05 4.23 14.07; Ge56 3.27 2.27 15.33; F84 6.77 5.48 14.80; F86 4.35 5.48 15.27"}, "run_times": ["r²SCAN+rVV10 relaxation in VASP, with the learned potential PET-MAD choosing the steps (80 atoms): 1,267 s on 16 vCPUs (AMD EPYC).", "r²SCAN+rVV10 single point in VASP, after a rough start in RPBE, 16 runs (80 to 86 atoms): 307 to 770 s each on 32 vCPUs (AMD EPYC, Intel Xeon).", "search for the lowest product with the learned potential PET-MAD and D3(BJ), 3 runs (82 to 86 atoms): 127 to 358 s each on 16 vCPUs (AMD EPYC).", "r²SCAN+rVV10 relaxation in VASP, with the learned potential PET-MAD choosing the steps, 13 runs (80 to 86 atoms): 483 to 1,543 s each on 32 vCPUs (AMD EPYC, Intel Xeon).", "r²SCAN+rVV10 relaxation of a molecule in VASP, with the learned potential PET-MAD choosing the steps, 3 runs (2 to 5 atoms): 99 to 133 s each on 8 vCPUs (AMD EPYC, Intel Xeon).", "r²SCAN+rVV10 single point of a molecule in VASP, after a rough start in RPBE, 3 runs (2 to 5 atoms): 93 to 115 s each on 8 vCPUs (AMD EPYC, Intel Xeon).", "relaxations with the learned potential PET-MAD and D3(BJ) (84 atoms): 218 s on 8 vCPUs (AMD EPYC).", "search for the step's paths with the learned potential PET-MAD and D3(BJ), 2 runs (86 atoms): 1,013 to 4,868 s each on 16 vCPUs (AMD EPYC).", "starts for a second search with the learned potential PET-MAD and D3(BJ), 2 runs (86 atoms): 221 to 278 s each on 8 vCPUs (AMD EPYC, Intel Xeon).", "searches for saddles and their ends with a learned potential, and not DFT, 2 runs (86 atoms): 92 to 144 s each on one shared H100.", "first guesses at the step's saddles with the learned potential PET-MAD and D3(BJ) (86 atoms): 257 s on 16 vCPUs (AMD EPYC).", "relaxations with a learned potential, and not DFT (81 atoms): 11 s on one shared H100.", "checks of the proposed structures with the learned potential PET-MAD and D3(BJ) (86 atoms): 52 s on 8 vCPUs (Intel Xeon).", "rev-vdW-DF2 single point of a molecule in VASP, after a rough start in RPBE, 2 runs (2 to 5 atoms): 37 to 82 s each on 8 vCPUs (AMD EPYC, Intel Xeon).", "RPBE single point of a molecule in VASP, after a rough start in RPBE, 2 runs (2 to 5 atoms): 24 to 48 s each on 8 vCPUs (AMD EPYC, Intel Xeon).", "HSE06-D3(BJ) single point of a molecule in VASP, after a rough start in RPBE, 2 runs (2 to 5 atoms): 30 to 34 s each on 8 vCPUs (AMD EPYC, Intel Xeon).", "rev-vdW-DF2 single point in VASP, after a rough start in RPBE, 5 runs (81 to 86 atoms): 259 to 566 s each on 16 vCPUs (AMD EPYC, Intel Xeon).", "RPBE single point in VASP, after a rough start in RPBE, 5 runs (81 to 86 atoms): 217 to 450 s each on 16 vCPUs (AMD EPYC, Intel Xeon).", "HSE06-D3(BJ) single point in VASP, after a rough start in RPBE, 5 runs (81 to 86 atoms): 1,707 to 3,698 s each on 32 vCPUs (AMD EPYC, Intel Xeon).", "r²SCAN+rVV10 force constants by finite differences in VASP, 5 runs (81 to 86 atoms): 4,106 to 10,614 s each on 32 vCPUs (AMD EPYC, Intel Xeon).", "r²SCAN+rVV10 force constants by finite differences in VASP, 2 runs (2 to 5 atoms): 323 to 847 s each on 8 vCPUs (AMD EPYC, Intel Xeon).", "r²SCAN+rVV10 search for saddles and their ends in VASP, with the learned potential PET-MAD choosing the steps (86 atoms): 11,302 s on 32 vCPUs (AMD EPYC).", "search for open lines to the bond with the learned potential PET-MAD and D3(BJ) (86 atoms): 434 s on 16 vCPUs (Intel Xeon)."]}